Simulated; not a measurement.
{"formula": "BaV2O6·H2O", "space_group": "P2_12_12_1", "property": "an insulator's quasiparticle gap, as photoemission measures it", "method": {"name": "G₀W₀, starting from the crystal as relaxed in r²SCAN", "program": "dft", "settings": {"start": "r²SCAN"}, "as_run": ["G₀W₀ from r²SCAN, by the DFT code, on the structure that r²SCAN relaxed in the DFT code, with the screening's full dependence on frequency and without spin–orbit coupling or phonons."], "by_quantity": ["band gap, least direct gap: G₀W₀ from r²SCAN"], "in_general": "One step of many-body perturbation theory corrects a starting functional's band edges for screened exchange and correlation. Excitons, phonons and spin–orbit coupling, which usually lower absorption edges, are left out. Started from r²SCAN it averaged 0.1 eV above 24 simple solids' measured gaps, and started from HSE06 0.3, scattering by 0.2. Those tests extrapolated the basis, where this calculation takes the DFT code's correction for it, and their errors needn't hold where compact d or f levels form a band edge. The DFT code calculates the quasiparticle levels. Our own scripts extrapolate them in k-points, apply the DFT code's correction for the incomplete basis, interpolate the corrections onto the crystal's denser bands, and for heavy atoms may estimate spin–orbit coupling from its effect in r²SCAN."}, "notes": ["G₀W₀ from r²SCAN, by the DFT code, on the structure that r²SCAN relaxed in the DFT code, with the screening's full dependence on frequency and without spin–orbit coupling or phonons."], "caution": "Some of these results are doubtful; see the notes after them.", "values": {"band_gap_by_G₀W₀_from_r²SCAN_in_eV": 5.38, "least_direct_gap_by_G₀W₀_from_r²SCAN_in_eV": 5.42, "excess_of_the_least_direct_gap_over_the_band_gap_by_G₀W₀_from_r²SCAN_in_eV": 0.04}, "structure": {"cell": {"a": 7.39, "b": 8.996, "c": 9.797}, "sites": [["Ba", "4a", 0.237, 0.1051, 0.4737], ["V", "4a", 0.0308, 0.7708, 0.6769], ["V", "4a", 0.2215, 0.4971, 0.4918], ["O", "4a", 0.0075, 0.2373, 0.6607], ["O", "4a", 0.0558, 0.5956, 0.5911], ["O", "4a", 0.1023, 0.3818, 0.3954], ["O", "4a", 0.1051, 0.8598, 0.3353], ["O", "4a", 0.1419, 0.6041, 0.0848], ["O", "4a", 0.1573, 0.3734, 0.8896], ["O", "4a", 0.2139, 0.8733, 0.6705], ["H", "4a", 0.0156, 0.8719, 0.2628], ["H", "4a", 0.152, 0.7599, 0.3258]], "relaxed_in": "r²SCAN", "starting_structure": "one from the Crystallography Open Database (Avtamonova et al., Izvestiya Akademii Nauk SSSR, Neorganicheskie Materialy, 1988), to which we added H by geometry"}, "notes_on_the_results": {"notes": ["Band gap by G₀W₀: 5.38 eV, indirect, from Γ to the zone-boundary point k = (0.5, 0.5, 0). The least direct gap is 5.42 eV, at the zone-boundary point k = (0.5, 0.5, 0). Other k-points, in another valley or along a flat band, lie so near an edge in energy that whether the gap is direct is too close to tell. Taken at face value, the valence band is 0.04 eV lower at the zone-boundary point k = (0.5, 0.5, 0) than at Γ, and the conduction band is 0.02 eV higher at the zone-boundary point k = (0.5, 0, 0) than at the zone-boundary point k = (0.5, 0.5, 0). Here k is in the reciprocal axes of the conventional cell.", "In r²SCAN, G₀W₀'s two edge states lie 3.53 eV apart. With bare exact exchange in place of r²SCAN's exchange and correlation they would lie 15.6 eV apart, so screening takes back 10.2 eV. The quasiparticles' weights Z are 0.74 at the top and 0.75 at the bottom.", "Convergence: 12 k-points, with the screening and the empty bands cut off at 100 eV, give an unconverged 5.70 eV between the final edge states. Extrapolating the mesh, from 4 and 12 points, changes that by −0.01 eV. The DFT code's own correction for the incomplete basis, taken from two further runs on that finer mesh, one without it and one with it and with the program's own choice of bands and screening cutoff, changes those states' separation by −0.31 eV. The numerical error is about ±0.25 eV, mostly from the basis. That error's share from the basis isn't measured for this crystal, but is taken as 40% of the correction, and at least 0.25 eV.", "The compact d levels of V converge very slowly with the basis in GW, so where they form a band edge, the gap rests on the DFT code's correction for that basis, and may be off by a few tenths of an eV. But its accuracy isn't established for V, where the error may be larger. Spin–orbit coupling changes r²SCAN's gap by under 0.02 eV."], "on_the_method": {"caveats": ["The compact d levels of V converge very slowly with the basis in GW, so where they form a band edge, the gap rests on the DFT code's correction for that basis, and may be off by a few tenths of an eV. But its accuracy isn't established for V, where the error may be larger.", "The numerical error is about ±0.25 eV, mostly from the basis. That error's share from the basis isn't measured for this crystal, but is taken as 40% of the correction, and at least 0.25 eV."], "uncertainty_of_the_calculation": {"band gap": "0.25 eV"}}}, "run_times": {"this_calculation": ["G₀W₀@r²SCAN quasiparticle energies with their ground state (48 atoms, 4 k-points, 1,639 bands, 100 eV screening cutoff): 55 s on 16 vCPUs (AMD EPYC).", "G₀W₀@r²SCAN quasiparticle energies with their ground state (48 atoms, 12 k-points, 1,639 bands, 100 eV screening cutoff): 4.5 min on 60 vCPUs (AMD EPYC).", "G₀W₀@r²SCAN quasiparticle energies without the basis correction, with their ground state (48 atoms, 12 k-points, 1,639 bands, 100 eV screening cutoff): 5.1 min on 16 vCPUs (Intel Xeon).", "G₀W₀@r²SCAN quasiparticle energies with the basis correction, with their ground state (48 atoms, 12 k-points, 1,032 bands, 100 eV screening cutoff): 3.9 min on 16 vCPUs (Intel Xeon).", "r²SCAN single point with band energies, 2 runs (48 atoms, 3×3×3 k-mesh): 16 s (bands at 1 k-point) and 19 s (bands at 4 k-points) on 16 vCPUs.", "r²SCAN+SOC single point with band energies (48 atoms, 3×3×3 k-mesh, with a search for the band edges over many further k-points): 92 s on 16 vCPUs (Intel Xeon).", "Together these used 7.7 vCPU-hours."]}}